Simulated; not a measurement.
{"formula": "Ba3SrTe4", "space_group": "Cmmm", "property": "orbital make-up of the electronic states", "method": {"name": "r²SCAN+rVV10, with Löwdin's projections of the states", "program": "our DFT code", "known_error": "In our tests on 61 crystals, our DFT code and VASP agreed within 0.05 eV on a centre and 1 point on a share nine times in ten, but another choice of orbitals often changes a share by 10 to 60% of itself, and typically moves a centre by 0.1 eV, or by 0.3 for an early metal's d and 0.7 for a metal's p."}, "notes": ["Our DFT code projects the states on free atoms' orbitals, made orthogonal by Löwdin's method, and our own script averages over energy, so counts and shares are approximate.", "A shell's centre is the mean energy of the middle 80% of its filled states, over all its element's atoms, and its marks are the means around their 10% and 90% points. Its count includes its share of the bonds, so a formally empty shell has one too.", "Energies are from the valence-band top, and states are counted down to −17 eV. A shell may have gaps between its marks, so its centre is a mean and needn't be a level. Weight in a distant band can pull a mark far out, and the centre too.", "The shares of the highest filled and the lowest empty state are means over any states that are degenerate with them. Those within 0.3 eV can differ, since a flatter band nearby can outweigh that state.", "The rest of the states lies in shells that aren't named, such as most elements' outer s, or in no orbital, as between the atoms. Most metals' empty p shells aren't projected on, so their neighbours' counts and shares take in part of that weight.", "The empty d shells of Ba and Sr are projected on for the shares, and not for the counts.", "The d shells of Ba and Sr are wide enough to take in part of the neighbours' states, so their weight in the filled states can be too high.", "These states are calculated without spin–orbit coupling, which would split Ba 5p and Te 5p.", "The remaining notes are on the crystal's structure and ground state.", "The gap in r²SCAN+rVV10 is typically 20 to 30% too narrow, by our tests.", "With spin–orbit coupling a gap in r²SCAN+rVV10 is usually too narrow, so it needn't be nearer the real one than the gap without."], "structure": {"cell": {"a": 9.805, "b": 13.864, "c": 4.901}, "sites": [["Ba", "2a", 0, 0, 0], ["Ba", "4f", 0.25, 0.25, 0.5], ["Sr", "2b", 0.5, 0, 0], ["Te", "4h", 0.2585, 0, 0.5], ["Te", "4i", 0, 0.2543, 0]], "relaxed_in": "r²SCAN+rVV10", "starting_structure": "a calculated one from the Alexandria database"}, "values": {"filled_shells": {"Ba 5p": {"electrons_per_atom": 6.0, "centre_eV": -12.54, "lower_mark_eV": -12.8, "upper_mark_eV": -12.0}, "Te 5s": {"electrons_per_atom": 1.9, "centre_eV": -9.39, "lower_mark_eV": -10.2, "upper_mark_eV": -9.2}, "Te 5p": {"electrons_per_atom": 5.4, "centre_eV": -1.04, "lower_mark_eV": -1.8, "upper_mark_eV": -0.5}}, "shares_within_0.3_eV_of_the_valence_band_top_percent": {"Te 5p": 91, "Ba 5d": 5, "Sr 4d": 1, "the rest": 2}, "shares_within_0.3_eV_of_the_conduction_band_bottom_percent": {"Ba 5d": 77, "Sr 4d": 18, "Te 5p": 3, "the rest": 3}, "shares_of_the_highest_filled_state_percent": {"Te 5p": 98, "the rest": 2}, "shares_of_the_lowest_empty_state_percent": {"Ba 5d": 79, "Sr 4d": 18, "the rest": 2}}, "ground_state": {"method": "r²SCAN+rVV10", "program": "our DFT code", "energy_above_hull_meV_per_atom": 9, "magnetic_order": "none"}, "notes_on_the_results": {"notes": ["The highest energy at which Ba 5p holds most of the states is −12.31 eV, and the next band begins 2.45 eV above that."]}, "run_times": {"this_property": ["Our DFT code, r²SCAN+rVV10 single point with density of states, 2 runs (8 atoms, 45 k-points, 588-point k-mesh for the density of states): 20 to 26 s each on 16 vCPUs (AMD EPYC).", "Of these, the runs added for the analysis of the shells (methods run: r²SCAN+rVV10) used 5.3 vCPU-minutes.", "Of these, the runs added for the analysis of the band edges (methods run: r²SCAN+rVV10) used 6.9 vCPU-minutes.", "A calculation may also rest on runs that weren't added for it."]}}